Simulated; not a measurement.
{"formula": "Zr2PdZn", "space_group": "P4/mmm", "property": "Bader charges", "method": {"name": "r²SCAN, with Bader's analysis of the density", "program": "our DFT code", "known_error": "In our tests on over 100 crystals, our DFT code's and VASP's mean charges of an element differed by 0.01 e in the median, and by about 0.3 e at most, in perchlorates, where our DFT code's match a calculation with all the electrons."}, "notes": ["A Bader charge is not an oxidation state: in a salt it's usually smaller, and in an alloy it also counts how the atoms share the space.", "Our own script averages the atoms' charges, and gives any maximum of the density on a bond between two like atoms of a non-metal or metalloid to those atoms.", "Electrons between the atoms, as in an electride, count as an atom's unless the density has a maximum there."], "structure": {"cell": {"a": 3.391, "c": 6.413}, "sites": [["Zr", "2g", 0, 0, 0.2518], ["Pd", "1c", 0.5, 0.5, 0], ["Zn", "1d", 0.5, 0.5, 0.5]], "relaxed_in": "r²SCAN", "starting_structure": "a calculated one from the Alexandria database"}, "values": {"mean_charges_e": {"Zr": 1.29, "Pd": -1.56, "Zn": -1.03}, "mean_basin_volumes_Å3": {"Zr": 15.8, "Pd": 22.9, "Zn": 19.4}}, "ground_state": {"method": "r²SCAN", "program": "our DFT code", "energy_above_hull_meV_per_atom": 59, "magnetic_order": "none"}, "run_times": {"this_property": ["Our DFT code, r²SCAN single point with Bader charges (4 atoms, 2,744 k-points): 16 s on 4 vCPUs (AMD EPYC)."]}}